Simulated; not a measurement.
{"formula": "Y2ZrNi9", "space_group": "R-3m", "property": "electric field gradients and quadrupole couplings", "method": {"name": "r²SCAN", "program": "our DFT code", "known_error": "In our tests on 74 crystals, none a known magnet or with a U, 83 quadrupole couplings lay typically 10% from the measured ones, but small ones can be far off, and in four salts with nearly degenerate d orbitals Fe's Mössbauer splittings were mostly 1.6 to 3 times too large."}, "notes": ["The gradients are for atoms at rest. Vzz is the tensor's principal value of largest size. A coupling is the size of eQVzz/h, for the isotope's tabulated quadrupole moment Q (Stone, IAEA, INDC(NDS)-0833, 2021). A site's number counts its element's sites in the structure's order.", "The gradients are those of the magnetic state, whose order, uneven filling of the orbitals or slight distortion can give a site a gradient or an asymmetry that the structure's symmetry forbids. Where it makes a site's atoms differ, the largest is given. An NQR line leaves out the hyperfine field of that order, which would split it."], "caution": "Some of these results are doubtful; see the notes after them.", "structure": {"cell": {"a": 4.856, "c": 24.185}, "sites": [["Y", "6c", 0, 0, 0.1373], ["Zr", "3a", 0, 0, 0], ["Ni", "3b", 0, 0, 0.5], ["Ni", "6c", 0, 0, 0.3335], ["Ni", "18h", 0.1662, 0.8338, 0.2529]], "relaxed_in": "r²SCAN", "starting_structure": "a calculated one from the Alexandria database"}, "values": {"sites": {"Y": {"Vzz_1e21_V_per_m2": -1.14, "asymmetry": 0.0}, "Zr": {"Vzz_1e21_V_per_m2": 8.2, "asymmetry": 0.0, "isotope": "91Zr", "quadrupole_coupling_size_MHz": 34.9, "highest_NQR_line_MHz": 10.5}, "Ni1": {"Vzz_1e21_V_per_m2": -3.02, "asymmetry": 0.0, "Vzz_axis": "along c", "isotope": "61Ni", "quadrupole_coupling_size_MHz": 11.8, "highest_NQR_line_MHz": 5.91}, "Ni2": {"Vzz_1e21_V_per_m2": 0.62, "asymmetry": 0.0, "Vzz_axis": "along c", "isotope": "61Ni", "quadrupole_coupling_size_MHz": 2.44, "highest_NQR_line_MHz": 1.22}, "Ni3": {"Vzz_1e21_V_per_m2": -3.07, "asymmetry": 0.19, "Vzz_axis": "at right angles to c", "isotope": "61Ni", "quadrupole_coupling_size_MHz": 12.0, "highest_NQR_line_MHz": 6.04}}}, "ground_state": {"method": "r²SCAN", "program": "our DFT code", "energy_above_hull_meV_per_atom": 52, "magnetic_order": "ferromagnetic", "kind_of_order_is_decided_in_this_method": false}, "notes_on_the_results": {"notes": ["By Löwdin's projections, Ni1's d orbitals hold 8.87 electrons, and dxy + dx²−y² − (dxz + dyz)/2 − dz² is +0.11, with z along the axis of Vzz; Ni2's d orbitals hold 8.85 electrons, and dxy + dx²−y² − (dxz + dyz)/2 − dz² is +0.15, with z along the axis of Vzz; Ni3's d orbitals hold 8.84 electrons, and dxy + dx²−y² − (dxz + dyz)/2 − dz² is +0.05, with z along the axis of Vzz. These counts move charge from anions to cations, so they compare only between sites with like neighbours, and to about 0.03 electron. A positive imbalance makes Vzz more positive, but uneven p orbitals, which aren't counted, often outweigh it.", "The gradient at Ni1, Ni2 and Ni3 is less sure than the known error says. In our repeats of gradients over 0.3 × 10²¹ V/m² that passed our other checks, our DFT code's and VASP's sizes differed by over a quarter at 17 of 48 sites of Ni and 12 of 44 of Ir, against 4% of all others.", "At Y and Zr, a coarser mesh of k-points may change the gradient by up to a quarter, or by 0.04 × 10²¹ V/m² where it is small.", "The remaining notes are on the crystal's structure and ground state.", "The magnetic order is undecided, since the lowest states are too close to rank with confidence. DFT often gives a metal weak moments that the real one lacks, so this one's may not be real."]}, "run_times": {"this_property": ["Our DFT code, r²SCAN single point with electric field gradients, 2 runs (12 atoms, spin-polarised): 53 s (500 k-points) and 1.9 min (1,323 k-points) on 16 vCPUs (Intel Xeon).", "Our DFT code, r²SCAN single point (12 atoms, 578 k-points, spin-polarised): 90 s on 16 vCPUs (Intel Xeon).", "Together these used 68 vCPU-minutes."]}}